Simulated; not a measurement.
{"formula": "LaAl3", "space_group": "P6_3/mmc", "property": "Raman spectrum", "method": {"name": "harmonic modes at Γ, from force constants by perturbation theory in r²SCAN", "program": "The DFT code, with our own scripts for the modes and their symmetries", "known_error": "In our tests on 8 metals, half of 23 measured Raman lines were met within 2.1%, but three were 13 to 15% off."}, "notes": ["The lines' areas aren't calculated.", "The k-points can move a metal's low modes far: in our tests a denser mesh raised one by half in one metal, and made a large imaginary one real in another."], "caution": "Some of these results are doubtful; see the notes after them.", "structure": {"cell": {"a": 6.732, "c": 4.57}, "sites": [["La", "2c", "1/3", "2/3", 0.25], ["Al", "6h", 0.8638, 0.7276, 0.25]], "relaxed_in": "r²SCAN", "starting_structure": "a calculated one from the Materials Project"}, "values": {"lines_allowed_by_symmetry": 5, "strongest_line_cm-1": null, "strongest_line_percent_of_area": null, "strongest_line_efficiency_1e-9_per_cm_per_sr": null, "total_efficiency_1e-9_per_cm_per_sr": null, "lines": [{"frequency_cm-1": 107, "symmetry": "E2g", "kinetic_energy_and_motion": "La 94%"}, {"frequency_cm-1": 193, "symmetry": "E2g", "kinetic_energy_and_motion": "Al 96%"}, {"frequency_cm-1": 203, "symmetry": "E1g", "kinetic_energy_and_motion": "Al 100%"}, {"frequency_cm-1": 260, "symmetry": "E2g", "kinetic_energy_and_motion": "Al 98%"}, {"frequency_cm-1": 303, "symmetry": "A1g", "kinetic_energy_and_motion": "Al 100%"}], "optical_modes_by_where_symmetry_allows_them": {"Raman": "A1g + E1g + 3E2g", "infrared": "A2u + 2E1u", "neither Raman nor infrared": "A2g + 2B1g + B1u + B2u + E2u"}}, "ground_state": {"method": "r²SCAN", "program": "dft", "energy_above_hull_meV_per_atom": 0, "magnetic_order": "none"}, "notes_on_the_results": {"notes": ["In r²SCAN the crystal has no gap, so any laser would be in resonance.", "A separate calculation of its harmonic spectrum, by frozen waves, found no imaginary mode at its own wavevectors.", "The remaining notes are on the crystal's structure and ground state.", "Learned potentials relaxed some other structures of this formula and put them higher, and DFT didn't calculate them, so one may still be lower."]}, "run_times": {"this_property": ["r²SCAN DFPT Γ-point phonons with their ground state (8 atoms, 704 k-points): 2.2 min on 16 vCPUs (AMD EPYC)."]}}